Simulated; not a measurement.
{"formula": "Mn3Ru4Al", "space_group": "Pmmm", "property": "Mössbauer parameters", "of": {"nucleus": "99Ru"}, "method": {"name": "r²SCAN", "program": "dft", "known_error": "In our tests its isomer shifts missed 11 measured ones by 0.06 mm/s on average, of a range of 1.9."}, "notes": ["The parameters are for atoms at rest. Velocities are for the γ ray of 89.4 keV. The coupling is eQVzz, for the excited level's tabulated quadrupole moment Q of +231 mb (Stone, IAEA, INDC(NDS)-0833, 2021). A site's number counts its element's sites in the structure's order.", "The hyperfine field rests on the calculated magnetic order, leaves out its orbital and dipolar parts, which can be as large, and isn't given as a value. In our tests on two oxides, with parallel spins, it was 0.9 and 2.9 times the measured one.", "The isomer shift is against Ru metal, from the density at the nucleus by a straight line that is fitted to the measured shifts of 11 sites. Four of those are complex ions, which we calculated in salts of our own choice. We haven't compared this nucleus's calculated couplings with measured ones.", "The gradients are those of the magnetic state, whose order, uneven filling of the orbitals or slight distortion can give a site a gradient or an asymmetry that the structure's symmetry forbids.", "The remaining notes are on the crystal's structure and ground state.", "r²SCAN can give a metal moments that are too large, or that the real one lacks, and can choose the wrong order.", "r²SCAN's large moments on Mn made several metals' volumes over 5% too large in our tests."], "structure": {"cell": {"a": 3.017, "b": 4.202, "c": 8.413}, "sites": [["Mn", "1a", 0, 0, 0], ["Mn", "2r", 0, 0.5, 0.2507], ["Ru", "1f", 0.5, 0.5, 0], ["Ru", "1h", 0.5, 0.5, 0.5], ["Ru", "2s", 0.5, 0, 0.2461], ["Al", "1c", 0, 0, 0.5]], "relaxed_in": "r²SCAN", "starting_structure": "a calculated one from the Alexandria database"}, "values": {"sites": {"Ru1": {"isomer_shift_mm_per_s": -0.1, "quadrupole_coupling_mm_per_s": 0.14, "Vzz_1e21_V_per_m2": 1.83, "asymmetry": 0.39, "Vzz_axis": "along a", "contact_hyperfine_field_T": null}, "Ru2": {"isomer_shift_mm_per_s": -0.28, "quadrupole_coupling_mm_per_s": 0.29, "Vzz_1e21_V_per_m2": 3.76, "asymmetry": 0.67, "Vzz_axis": "along c", "contact_hyperfine_field_T": null}, "Ru3": {"isomer_shift_mm_per_s": -0.17, "quadrupole_coupling_mm_per_s": -0.13, "Vzz_1e21_V_per_m2": -1.71, "asymmetry": 0.33, "Vzz_axis": "along c", "contact_hyperfine_field_T": null}}, "mean_isomer_shift_mm_per_s": -0.18}, "ground_state": {"method": "r²SCAN", "program": "dft", "energy_above_hull_meV_per_atom": 21, "magnetic_order": "ferrimagnetic"}, "notes_on_the_results": {"notes": ["At Ru1 the calculation gives a contact hyperfine field of −2.7 T, counted as positive along the crystal's net spin moment.", "At Ru2 the calculation gives a contact hyperfine field of −16.2 T, counted as positive along the crystal's net spin moment.", "At Ru3 the calculation gives a contact hyperfine field of −10.3 T, counted as positive along the crystal's net spin moment.", "By Löwdin's projections, Ru1's d orbitals hold 7.47 electrons, and dxy + dx²−y² − (dxz + dyz)/2 − dz² is +0.05, with z along the axis of Vzz; Ru2's d orbitals hold 7.54 electrons, and dxy + dx²−y² − (dxz + dyz)/2 − dz² is +0.12, with z along the axis of Vzz; Ru3's d orbitals hold 7.50 electrons, and dxy + dx²−y² − (dxz + dyz)/2 − dz² is −0.04, with z along the axis of Vzz. These counts move charge from anions to cations, so they compare only between sites with like neighbours, and to about 0.03 electron. A positive imbalance makes Vzz more positive, but uneven p orbitals, which aren't counted, often outweigh it."]}, "run_times": {"this_property": ["r²SCAN single point with electric field gradients, 2 runs (8 atoms, spin-polarised): 58 s (1,728 k-points) and 91 s (3,528 k-points) on 16 vCPUs (AMD EPYC).", "r²SCAN single point (8 atoms, 800 k-points, spin-polarised): 38 s on 16 vCPUs (AMD EPYC).", "Together these used 50 vCPU-minutes."]}}